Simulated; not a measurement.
{"formula": "MnRuAs2", "space_group": "Pmn2_1", "property": "plasma frequency and Fermi velocity", "method": {"name": "r²SCAN", "program": "The DFT code and BoltzTraP2 26.3.1", "known_error": "In our tests on 28 metals, its plasma frequencies missed the measured ones by 13% in the median and were mostly too high, most of all in the magnets Fe and FeSn, at 1.7 and 2.6 times the measured."}, "notes": ["BoltzTraP2 interpolated the bands from 275 irreducible k-points. The sums over the Fermi surface are at 300 K, without spin–orbit coupling. The plasma frequency is Drude's, unscreened. All electrons are taken to have one mean free path λ, which isn't calculated. Correlations that make electrons heavier are left out.", "These are the figures of the magnetic order that is given, and can change much with that order.", "The remaining notes are on the crystal's structure and ground state.", "r²SCAN can give a metal moments that are too large, or that the real one lacks, and can choose the wrong order."], "values": {"plasma_frequency_eV": 2.58, "rms_fermi_velocity_1e5_m_per_s": 2.9, "resistivity_times_mean_free_path_1e-16_ohm_m2": 23.7, "lowest_plasma_frequency_eV": 2.15, "highest_plasma_frequency_eV": 2.82, "resistivity_times_mean_free_path_along_best_axis_1e-16_ohm_m2": 18.9, "resistivity_times_mean_free_path_along_worst_axis_1e-16_ohm_m2": 36.4, "spin_polarisation_of_current_percent": 53}, "structure": {"cell": {"a": 3.698, "b": 5.541, "c": 6.134}, "sites": [["Mn", "2a", 0, 0.238, 0], ["Ru", "2a", 0, 0.7515, 0.1024], ["As", "2a", 0, 0.0651, 0.3881], ["As", "2a", 0, 0.544, 0.7154]], "relaxed_in": "r²SCAN", "starting_structure": "a calculated one, made by putting other elements into a structure from the Materials Project or the Crystallography Open Database and relaxing it with the learned potential PET-OMat"}, "ground_state": {"method": "r²SCAN", "program": "dft", "energy_above_hull_meV_per_atom": 54, "magnetic_order": "ferromagnetic"}, "notes_on_the_results": {"notes": ["The plasma frequency is 2.82 eV along a, 2.73 along c and 2.15 along b, with a root mean square of 2.58.", "The resistivity times λ is 18.9 × 10⁻¹⁶ Ω m² along a, 21.7 along c and 36.4 along b, with a harmonic mean of 23.7.", "The mean plasma frequency is 2.26 eV for the majority spin and 1.26 eV for the minority spin, which add in squares. In these sums the two spins have 0.41 and 0.07 states per eV and atom, with root-mean-square velocities of 2.75 and 3.59 × 10⁵ m/s. With one relaxation time, the current's spin polarisation is 53%, in favour of the majority spin."]}, "run_times": {"this_property": ["r²SCAN single point with band energies, 3 runs (8 atoms, 700 k-points, spin-polarised): from 20 s (bands at 105 k-points) to 35 s (bands at 320 k-points) on 16 vCPUs (AMD EPYC), summing to 84 s.", "BoltzTraP2, band interpolation and Boltzmann transport, 2 runs (8 atoms, 8 bands): 3 s (105 irreducible k-points) and 3 s (275 irreducible k-points) on 4 vCPUs (AMD EPYC).", "Together these used 23 vCPU-minutes."]}}